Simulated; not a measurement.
{"step": "SiI2N(C(CH3)(NCH3))(CH3)* → SiIN(C(CH3)(NCH3))(CH3)* + I*", "face": "ScSi(010)", "about": "Part of a network of reactions for the thermal atomic layer deposition of ScSi on itself. The slab was cut from the crystal at rev-vdW-DF2's lattice (a = 3.975, b = 9.870, c = 3.658 Å), and is 7.6 Å thick, with its lowest 50% of atoms held and Sc and Si outermost. In rev-vdW-DF2 it had the lowest surface energy of 26 endings of 9 low-index faces that aren't polar, each in its smallest cell, at chemical potentials midway between those of the film's equilibria with its two neighbouring solids. In rev-vdW-DF2's tests of this slab with Cl, CO and an adatom, a finer k-mesh than the energies' moved an energy of adsorption by up to 0.01 eV (0.6%), a wider cell (where the site was the same) by 0.007 eV (0.3%), and more held layers by 0.02 eV (1.1%), where the percentages are of those energies' mean size. Its low work function can bring the program's warning of density in the vacuum, but 7.5 Å more vacuum moved the energies of HN(CH₃)₂, CH₃ and Br by at most 0.001 eV (0.1% of their binding).", "method": "Plane-wave PAW DFT in our DFT code. rev-vdW-DF2 made the structures and vibrations, from starts that learned potentials proposed, and r²SCAN+rVV10, optB88-vdW and RPBE are single points on those structures. optB88-vdW is close kin to rev-vdW-DF2, so their agreement shows little, and RPBE has no dispersion, so it binds large fragments too weakly. A star marks what is adsorbed. Each fragment is alone in its cell on a clean face, where a film that grows is crowded and rough. Energies are electronic, with no zero-point energy unless they say so. The slab is Sc32Si32, with its lowest 32 atoms held, in a cell of 1.16 nm² by 25 Å, with a dipole correction. Its k-mesh is 2×2 shifted for structures and 3×3 for energies, which are extrapolated from a Gaussian smearing of 0.2 eV. Each energy had a search for lower electronic states. rev-vdW-DF2's also tested for a magnet, and the other methods have spin only where it found one. Wavenumbers are with the slab held still, so by the reduced mass the stretch of a bond to one of its atoms is too low, by up to about half where that atom is much the lighter. Reactants and products are each at their lowest found, and apart, from runs that aren't among those timed here. Atoms count as bonded within 1.22 times the sum of their covalent radii plus 0.1 Å, and hollows of different stacking aren't told apart.", "search": "The learned potential PET-MAD began 18 scans and 40 guesses with the bonds half made, and refined the lowest, which it also tried at 24 other places. Another learned potential climbed from 32 copies of the lowest tops. DFT tried 3 of the lowest paths, and a lower one may exist. Moves between sites and conformers are taken to be faster than the step. One calculator jumped between all these structures, which is the likely cause of any warning on its trajectory's energy.", "known_errors": ["Against 15 barriers of small molecules on Ru, Rh, Ir and NiAl, derived from measurements (three are those of functionals that match molecular beams, one of them RPBE), the mean absolute error was 0.41 eV (46% of the mean size) in rev-vdW-DF2, 0.50 (55%) in r²SCAN+rVV10, 0.35 (39%) in optB88-vdW and 0.16 (18%) in RPBE. On average rev-vdW-DF2 put the 7 from the gas 0.56 eV (77%) too low, the 5 splittings on the surface 0.29 eV (31%) too low and the 3 recombinations 0.28 eV (22%) too high. In rev-vdW-DF2, 29 differences between them of over 0.2 eV (0.87 on average) were 58% off, and 86% had the right sign. So rev-vdW-DF2 missed our pass mark (0.2 eV and 25%, with differences under 50% off and 85% right in sign). RPBE met it. Trends between faces are barely tested. No measured case had a halogen, a precursor or a large ligand, or was on Mo or a silicide.", "A random 162 steps were searched again on PET-MAD alone, about three times as hard and from another seed. In rev-vdW-DF2 its top was over 0.1 eV lower (about 14% of a typical barrier) in 24, and that much higher in 11. Only 10 of the lower ones were converged saddles that lead to the products, and those were at most 0.5 eV lower.", "As a test of the program alone, VASP made r²SCAN+rVV10 single points on the same structures for 1099 steps of smaller fragments without spin. Its barriers differed from our DFT code's by a mean 0.004 eV (0.6% of their mean size), and by at most 0.03."], "outcome": "The top is a saddle that was converged on DFT's forces, with a negative curvature along its mode. DFT relaxations from its two sides gave the structures before and after it. Those could stop at 0.05 eV/Å, so either may be a shelf and no true minimum. The saddle's mode hardly changes the reacting Si–I distance, so it's mainly another motion, such as a turn, a slide or an approach to the slab.", "top_above_the_reactants_eV": {"rev-vdW-DF2": 0.05, "r²SCAN+rVV10": 0.09, "optB88-vdW": 0.04, "RPBE": 0.06, "range": "0.05 eV, of values near zero (0.05 eV without RPBE)"}, "reaction_energy_eV": {"rev-vdW-DF2": -1.87, "r²SCAN+rVV10": -2.07, "optB88-vdW": -1.81, "RPBE": -2.1, "range": "0.29 eV, 15% of their mean size (0.26 eV without RPBE)", "signs": "agree"}, "rates": {"about": "By transition-state theory, at kT/h over the highest in free energy of the top and the two sides, with no tunnelling, diffusion or count of equivalent paths. Where two fragments meet, a constant is per site, and is to be multiplied by both coverages. The adsorbate's atoms vibrate harmonically on a rigid slab, with imaginary modes and those under 50 cm⁻¹ raised to that, which understates the entropy of what is loosely bound.", "°C": [200, 300, 400], "forward": {"rev-vdW-DF2_zero_point_change_to_the_top_eV": 0.0, "rev-vdW-DF2_prefactor_over_the_top_at_300_°C_per_s": "3.3e+12", "log10_rate_constant_per_s": {"rev-vdW-DF2": [12.0, 12.1, 12.2], "r²SCAN+rVV10": [11.5, 11.7, 11.9], "optB88-vdW": [12.2, 12.2, 12.3], "RPBE": [11.9, 12.1, 12.1], "range": [0.7, 0.5, 0.4], "range_without_RPBE": [0.7, 0.5, 0.4]}}, "backward": {"rev-vdW-DF2_zero_point_change_to_the_top_eV": -0.05, "rev-vdW-DF2_prefactor_over_the_top_at_300_°C_per_s": "3.3e+12", "log10_rate_constant_per_s": {"rev-vdW-DF2": [-7.4, -3.9, -1.4], "r²SCAN+rVV10": [-10.0, -6.1, -3.3], "optB88-vdW": [-6.6, -3.3, -0.9], "RPBE": [-10.0, -6.1, -3.3], "range": [3.4, 2.8, 2.4], "range_without_RPBE": [3.4, 2.8, 2.4]}}}, "in_rev-vdW-DF2": {"apart": {"SiI2N(C(CH3)(NCH3))(CH3)*": "C to 1 Sc (×2); H to 1 Sc; N to 2 Sc; N to 1 Sc; I to 2 Sc; I to 1 Sc", "SiIN(C(CH3)(NCH3))(CH3)*": "N to 1 Sc (×2); C to 2 Sc; Si to 3 Sc and 1 Si; I to 1 Sc", "I*": "I to 2 Sc"}, "along_the_path": {"before": {"eV_against_the_top_on_the_structures_mesh": -0.05, "parting_Si16–I18_Å": 2.75, "bonded": "C to 1 Sc (×2); H to 1 Sc; N to 2 Sc; N to 1 Sc; I to 2 Sc; I to 1 Sc"}, "top": {"eV_against_the_top_on_the_structures_mesh": 0.0, "parting_Si16–I18_Å": 2.79, "bonded": "C to 1 Sc (×2); N to 2 Sc; N to 1 Sc; I to 2 Sc; I to 1 Sc"}, "after": {"eV_against_the_top_on_the_structures_mesh": -1.31, "parting_Si16–I18_Å": 4.09, "bonded": "C to 1 Sc (×2); N to 2 Sc; N to 1 Sc; Si to 2 Sc and 1 Si; I to 2 Sc (×2)"}}, "at_the_top": {"bonds_to_the_slab_Å": {"C1–Sc(s)": [2.68], "N5–Sc(s)": [2.14, 2.35], "C6–Sc(s)": [2.26], "N11–Sc(s)": [2.43], "I17–Sc(s)": [3.01, 3.04], "I18–Sc(s)": [2.93]}, "own_bonds_Å": {"C1–N5": 1.47, "N5–C6": 1.41, "C6–C7": 1.5, "C6–N11": 1.49, "N11–C12": 1.49, "N11–Si16": 1.79, "Si16–I18": 2.79}, "bader_charge_e": -1.9, "bader_charges_e": {"C1": 0.28, "N5": -1.22, "C6": 0.41, "C7": 0.01, "N11": -1.44, "C12": 0.27, "Si16": 1.02, "I17": -0.62, "I18": -0.56}, "work_function_eV": {"clean": 2.93, "with_it": 3.48}, "d_band_centre_of_the_bonded_atoms_when_clean_eV": 1.38, "largest_move_of_a_slab_atom_Å": 0.43, "wavenumbers_cm-1": "28i 33 44 46 75 84 89 102 108 125 130 169 188 204 218 222 243 255 285 296 356 411 422 538 592 747 829 959 981 1011 1050 1080 1081 1113 1153 1223 1332 1381 1393 1397 1404 1413 1418 1448 1478 2711 2828 2847 2884 2922 2937 2950 2969 3016", "structure_Å": "C1 0.00 0.00 2.70; H2 0.81 0.64 2.26; H3 0.51 -0.96 2.90; H4 -0.26 0.48 3.66; N5 -1.16 -0.09 1.81; C6 -2.46 -0.30 2.30; C7 -3.08 0.79 3.14; H8 -3.02 1.75 2.61; H9 -4.13 0.59 3.39; H10 -2.54 0.91 4.11; N11 -2.75 -1.68 2.76; C12 -1.60 -2.59 2.99; H13 -0.86 -2.51 2.18; H14 -1.96 -3.63 3.03; H15 -1.09 -2.35 3.94; Si16 -4.27 -2.06 3.63; I17 -6.83 -0.26 2.57; I18 -4.70 -4.75 3.01; Sc(s) -0.19 0.94 0.20; Sc(s) -2.41 -1.46 0.37; Sc(s) -7.87 -1.61 0.10; Sc(s) -5.52 0.99 0.13; Sc(s) -4.96 -4.34 0.12"}}, "run_times": ["a search for a fragment's poses with the learned potential PET-MAD (82 atoms): 979 s on 16 vCPUs (AMD EPYC).", "a search for a step's saddles with the learned potential PET-MAD (82 atoms): 1,350 s on 16 vCPUs (Intel Xeon).", "rev-vdW-DF2 search for a saddle and its ends in our DFT code, with the learned potential PET-MAD choosing the steps, 2 runs (82 atoms): 237 to 1,372 s each on 16 vCPUs (AMD EPYC, Intel Xeon).", "rev-vdW-DF2 relaxation of a slab in our DFT code (64 atoms): 66 s on 16 vCPUs (Intel Xeon).", "rev-vdW-DF2 single point on a slab in our DFT code, with a search for lower electronic states, 3 runs (64 to 82 atoms): 26 to 251 s each on 16 vCPUs (AMD EPYC, Intel Xeon).", "r²SCAN+rVV10 single point on a slab in our DFT code, with a search for lower electronic states, 2 runs (64 to 82 atoms): 99 to 137 s each on 16 vCPUs (AMD EPYC).", "optB88-vdW single point on a slab in our DFT code, with a search for lower electronic states, 2 runs (64 to 82 atoms): 34 to 46 s each on 16 vCPUs (AMD EPYC).", "RPBE single point on a slab in our DFT code, with a search for lower electronic states, 2 runs (64 to 82 atoms): 46 to 48 s each on 16 vCPUs (AMD EPYC, Intel Xeon).", "searches for saddles and their ends with a learned potential, and not DFT (82 atoms): 36 s on one shared H100.", "rev-vdW-DF2 force constants of an adsorbate by finite differences in our DFT code, 3 runs (82 atoms): 589 to 1,565 s each on 16 vCPUs (AMD EPYC, Intel Xeon)."]}